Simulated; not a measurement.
{"formula": "Ni2HfSb", "space_group": "P6_3/mmc", "property": "barrier to an atom's migration", "of": {"atom": "Ni", "mechanism": "interstitial", "path": "the easiest that leads in all three directions"}, "method": {"name": "r²SCAN in a supercell, on paths from nudged elastic bands in the learned potential PET-MAD", "program": "The DFT code, with UPET 0.3.1 and ASE 3.30 for the paths", "known_error": ""}, "notes": ["The barrier is the least energy, above the lowest form of one isolated interstitial, at which the hops that were found join into one network in three directions. The energy to make the interstitial, its binding to other defects, and zero-point motion are left out.", "The supercell has 72 atoms and repeats every 11.0 Å, with the crystal's lattice held. The interstitial is neutral, since the crystal is a metal.", "The potential's own figures, the hops' lengths and the size corrections come from structures that the learned potential PET-MAD relaxed and DFT didn't. The potential was trained on r²SCAN.", "Each energy has its own size correction, for the strain between the defect and its periodic copies, which the potential finds in a cell of 288 atoms.", "The search follows a limited number of forms and hops, and can miss a lower path.", "Fixed settings of the search for hops, unless a run says otherwise: BFGS relaxes the defect's forms to 0.015 eV/Å or for 150 steps, whichever comes first. Each hop is first relaxed halfway along, in up to 5 of the roomiest ways past the atoms in between. Only hops that may bear on a barrier, and a few more, get a band, by one of those ways. Another way gets one only if its middle lies below that band's top, so a lower way can be missed. A band starts with 5 to 9 images between its ends, and has springs of 1 eV/Å² and the improved tangent. FIRE moves it to 0.3 eV/Å or for 25 steps, and then, with its top image climbing and looser limits for the others, to 0.04 eV/Å or for 80 steps. A band that passes a resting place is split there. A top image that hasn't settled is then moved on its own, by BFGS. A hop is given up if its ends relax to other places, if over 0.12 eV/Å is left on its top image, or if an atom jumps over 2.2 Å between images. In a larger cell BFGS relaxes each form and saddle to 0.01 eV/Å or for 110 steps, with a saddle kept from moving along its unstable mode, or along its band if none is found. It counts as lost there if its fastest atom's distance to one of its 4 nearest neighbours changes by over 0.3 Å. Any band still running 120 minutes into the search is stopped, and so is any relaxation at 180 minutes.", "Fixed settings of the denser bands in PET-MAD: up to 12 hops that still have no saddle, and may decide the easiest path or the barrier that was asked for, get such bands from two starts, and keep the lower. Those have 7 to 35 images between their ends, whatever number the run has set, and springs of 5 eV/Å². FIRE moves them whole for up to 250 steps, and only then do their top images climb, by BFGS. They are given up 220 minutes into the search, and in this potential the search's other two limits on time are 180 minutes longer than usual.", "Fixed settings of DFT's correction of a hop: it takes up to 10 quasi-Newton steps, which start from the potential's force constants and move no atom over 0.2 Å. They end once the next is predicted to change the energy by under 0.02 eV, or 0.06 after the last that is allowed, and that change is added. A saddle whose first forces reach 0.15 eV/Å (rms) is also tested by a step off it, if any step is left.", "The values leave out spin–orbit coupling."], "caution": "Some of these results are doubtful; see the notes after them.", "structure": {"cell": {"a": 4.178, "c": 8.232}, "sites": [["Ni", "4f", "1/3", "2/3", 0.5966], ["Hf", "2c", "1/3", "2/3", 0.25], ["Sb", "2a", 0, 0, 0]], "relaxed_in": "r²SCAN", "starting_structure": "a calculated one from the Materials Project"}, "values": {"barrier_in_all_three_directions_eV": 3.32, "hops_calculated_in_DFT": [{"between": "two like interstitial sites", "atoms_move_by_Å": [3.73, 2.72], "saddle_above_the_lowest_form_eV": 3.32}], "neighbours_of_the_atom_that_moves_farthest": {"at_the_limiting_saddle": "2 Ni at 2.17 Å and 1 Hf at 2.18 Å", "nearest_other_atom_there": "Sb at 2.39 Å", "nearest_Ni_when_it_is_on_its_lattice_site": "4 at 2.53 to 2.89 Å"}, "size_correction_in_the_barrier_eV": -0.04, "by_the_learned_potential_alone": {"barrier_in_all_three_directions_eV": 3.69, "energies_along_the_limiting_hop_without_size_correction_eV": [0.0, 0.57, 2.24, 3.14, 2.36, 1.41, 3.08, 3.73, 3.26, 1.31, 0.0], "limiting_hop_bows_by_Å": 0.9}}, "ground_state": {"method": "r²SCAN", "program": "dft", "energy_above_hull_meV_per_atom": 50, "magnetic_order": "none"}, "notes_on_the_results": {"notes": ["As the potential relaxes it, without DFT, the interstitial is at (0.00, 0.00, 0.25), with 2 Sb at 2.41 Å, 3 Hf at 2.54 Å and 6 Ni at 2.65 Å.", "The path also needs 1 other kind of hop, with a lower saddle, which this calculation left to the potential.", "In the potential, and before any correction for the cell's size, the limiting hop has a resting place on the way, 2.32 eV below the saddle.", "On the potential's interstitial and saddle, r²SCAN found forces of 0.07 eV/Å (rms). Relaxing them in r²SCAN moved atoms by up to 0.09 Å. That took 1 step for the interstitial and 1 step for the saddle.", "Of 8 candidate hops, the potential has a finished band for each. With no correction for the cell's size, it has the limiting hop's top at 3.73 eV. The lowest hops that this calculation left to the potential are one in which 2 atoms move, but not in step, by 2.72 and 2.72 Å, with its top at 2.29 eV; one of 4.18 Å along a, at 3.14 eV; one in which 2 atoms move together, by 3.73 and 3.73 Å, at 3.74 eV by a path that bows 2.5 Å.", "The easiest path, which crosses the crystal in the ab plane, takes 2.33 eV, by a calculation that rests partly on structures which only the potential relaxed.", "The potential's own barrier is rough, as any over 3 eV is, since a potential learns few cells that are so squeezed.", "In the supercell the potential has 2.29 eV for the saddle that limits its own easiest path, and on the same structures, with no atom moved, a second potential, PET-OMat, has 2.38 eV.", "The remaining notes are on the crystal's structure and ground state.", "Learned potentials relaxed some other structures of this formula and put them higher, and DFT didn't calculate them, so one may still be lower."]}, "run_times": {"this_property": ["The learned potential PET-MAD, relaxations and nudged elastic bands for an interstitial's hops, then single points of the smaller cell in PET-OMat (73 atoms, at least 8 paths, minima and saddles relaxed again with 289 atoms): 57 min on 16 vCPUs (Intel Xeon).", "The learned potential PET-MAD, finite-difference Hessian to precondition DFT's steps, 2 runs (73 atoms): 72 to 79 s each on 4 vCPUs (AMD EPYC).", "r²SCAN single point, 4 runs (73 atoms, 4×4×4 k-mesh): 92 s to 5.6 min each on 16 vCPUs (AMD EPYC), summing to 14 min.", "Together these used 19 vCPU-hours."]}}